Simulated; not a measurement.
{"material": "amorphous SiO₂/largely crystalline HfO₂ with an oxide layer of 50% Na and 50% Ti", "family": "dipole layers between amorphous silica and largely crystalline hafnia", "design": {"dopant": "Ti", "codopant": "Na", "share": 50}, "added_cations_1e14_per_cm2": {"Na": 3.63, "Ti": 3.63}, "method": "Learned potentials made this structure. NEP89 quenched the two films, and PET-MAD relaxed them, and then, with every mass set to 25 u, melted the middle of the stack at 5000 K, held it at 3200 K for 4.5 ps, cooled it to 1400 K in 9 ps and then to 100 K, and relaxed it. r²SCAN at 500 eV (PAW, Γ point, dipole correction) then relaxed it for up to 12 steps, towards 0.12 eV/Å. Atoms tagged 0 stayed where the potentials put them, and those tagged 2 moved as one body. The undoped stacks' and crystalline oxides' values were calculated beforehand in the DFT code, with the same PAW files. A threshold shift is the vacuum step of a blank, which is the same stack with a layer of HfO₂, less this stack's.", "check_against_measurements": "This method missed its check: for six elements, differences between mean shifts were 0.32 V off, where 0.25 was allowed and predicting no change gives 0.44. That supports a large change's direction, and not its size. The other quantities are unchecked. No measured shift was compared for Na. Measured with Ti alone, in other stacks: about +0.25 V for 1 nm of its oxide (Maeng et al., Applied Physics Letters 96, 082905, 2010).", "limits": "There is no silicon channel, gate metal or fixed charge, and the layer was put at the interface by hand. The potentials have no explicit long-range electrostatics. PET-MAD's energies favour large dipoles more than r²SCAN's do, so it probably exaggerates differences between layers. The slab's free faces can set its gap. The melt's height is fixed by an assumed volume for each oxide, which the added thickness mostly repeats.", "note": "This is one small glass. Its step scatters from glass to glass by 0.6 to 1.2 V, depending on the layer, so only the mean of many is a prediction. A state's shares are as the DFT code divides it among the atoms, and another division would give other shares.", "zero_of_the_shifts": "The blank only adds HfO₂ to HfO₂, which should shift nothing, yet its vacuum step lies 0.26 ± 0.05 V from that of the stack with no layer, for an unknown cause. So the zero of these shifts is unsure by about that much, and those from the blank were mostly more negative than the measured ones.", "threshold_shift_of_all_cells_V": {"mean": -0.97, "standard_error": 0.075, "cells": 127, "mean_from_the_stack_with_no_layer": -0.704}, "r2SCAN": {"vacuum_step_hafnia_less_silica_eV": -0.466, "slab_gap_eV": 3.529, "highest_filled_state_shares": {"O": 0.95, "Si": 0.0, "Hf": 0.05, "Na": 0.0, "Ti": 0.0}, "lowest_empty_state_shares": {"O": 0.21, "Si": 0.01, "Hf": 0.0, "Na": 0.0, "Ti": 0.77}, "threshold_shift_V": -1.396, "largest_force_left_eV_per_angstrom": 0.107, "dopants": {"Na": {"effective_coordination_number": 4.26, "oxygen_bond_angstrom": 2.352, "share_of_its_oxygens_on_Si": 0.47, "share_of_its_oxygens_on_Hf": 0.53}, "Ti": {"effective_coordination_number": 4.02, "oxygen_bond_angstrom": 1.835, "share_of_its_oxygens_on_Si": 0.56, "share_of_its_oxygens_on_Hf": 0.44}}, "Si_O_Si_bridges": 42, "oxygens_on_one_Si": 13, "O_O_bonds": 0}, "structure_from_the_learned_potentials": {"cell_angstrom": [10.5, 10.5, 28.0], "elements": "O O O O Si O Si O O O O O Si O O Si Si Si O Si Si O O O Si O Si O O Si O O O Si O O O O O Si Si O O Si O O O O O Si Si O O O O O O Si Si O Si O O O Si Si O O Si O O Si O Hf Hf O O O O O O O O O O O O Hf O O Hf Hf O O O Hf Hf O O Hf O Hf Hf O Hf Hf Hf Hf O O Hf O Hf O O O O O O O O O O Hf O O O O Hf Hf Hf Hf O O O O Hf O Hf O O Hf O O Na Na Na Ti O O Na Ti O O O O O Ti O O Ti O", "tags": "010011110010000101000110111100010010000011101100100010111111000110101101212112222211122112221222111211121121112222121111211121222112122222212111111111111111111111", "positions_angstrom": [[7.958, 3.794, 7.392], [6.361, 9.034, 9.831], [5.118, 6.359, 5.092], [9.864, 5.05, 5.841], [2.991, 9.522, 9.366], [1.009, 2.771, 9.623], [4.36, 4.241, 9.914], [10.322, 0.209, 9.601], [9.252, 0.925, 7.543], [0.346, 1.408, 5.41], [10.5, 3.799, 15.6], [6.62, 9.999, 7.406], [1.799, 3.466, 8.354], [5.679, 4.941, 7.181], [5.818, 0.955, 5.233], [9.868, 8.014, 12.006], [1.825, 1.175, 6.088], [6.775, 10.313, 10.946], [1.164, 7.209, 6.299], [4.845, 2.131, 5.784], [5.746, 4.946, 5.548], [5.955, 3.866, 9.449], [4.87, 4.73, 14.055], [1.703, 10.051, 6.094], [0.916, 1.219, 10.195], [6.206, 9.481, 12.323], [7.255, 6.682, 11.493], [7.237, 5.368, 12.502], [5.318, 7.782, 7.422], [0.31, 5.913, 6.873], [3.46, 8.271, 5.747], [3.816, 2.043, 13.793], [8.858, 8.914, 8.572], [5.643, 9.071, 8.355], [3.449, 8.37, 10.413], [2.117, 8.838, 8.172], [7.311, 4.863, 5.083], [4.976, 3.59, 5.032], [1.847, 2.175, 7.376], [2.095, 8.552, 6.574], [9.186, 7.432, 9.176], [10.297, 9.501, 12.52], [6.412, 2.988, 12.815], [9.296, 1.217, 5.914], [8.245, 7.768, 12.281], [3.325, 3.792, 8.77], [4.357, 10.012, 8.673], [9.771, 6.56, 7.898], [7.962, 6.589, 9.984], [6.4, 3.652, 7.865], [5.002, 7.804, 5.822], [8.697, 2.614, 5.338], [10.204, 7.707, 10.442], [8.28, 0.032, 5.364], [8.182, 0.385, 11.926], [8.557, 9.566, 14.767], [3.99, 5.783, 10.236], [8.923, 0.019, 8.819], [9.683, 0.56, 12.487], [0.144, 6.954, 12.931], [6.719, 10.214, 5.769], [3.318, 1.574, 5.51], [5.481, 2.404, 7.294], [0.332, 1.426, 11.69], [7.801, 0.035, 15.892], [8.514, 4.124, 5.896], [2.295, 0.333, 10.064], [6.064, 8.851, 5.144], [6.414, 4.419, 13.624], [6.43, 0.208, 15.002], [1.253, 4.799, 7.605], [4.121, 7.11, 11.186], [6.362, 2.421, 21.145], [0.882, 7.634, 17.458], [7.826, 2.419, 22.537], [10.195, 7.594, 19.241], [7.848, 3.914, 18.315], [1.108, 5.921, 21.148], [1.109, 9.426, 21.144], [1.111, 2.424, 21.154], [9.084, 9.434, 20.947], [3.873, 7.675, 22.903], [7.495, 9.517, 17.132], [0.2, 2.336, 17.616], [5.193, 4.218, 19.318], [6.679, 4.167, 22.967], [3.836, 9.436, 20.948], [8.997, 2.313, 18.854], [4.808, 9.158, 17.076], [3.871, 4.173, 22.914], [5.249, 7.67, 21.438], [7.831, 5.918, 22.536], [5.714, 7.089, 11.468], [1.434, 7.674, 22.956], [9.087, 2.422, 20.955], [5.243, 0.672, 21.437], [4.174, 2.46, 18.723], [5.051, 0.691, 19.371], [10.19, 9.362, 17.267], [10.493, 0.674, 21.439], [6.336, 7.87, 15.08], [6.266, 7.748, 17.196], [3.969, 9.577, 18.759], [6.684, 7.669, 22.963], [3.882, 5.734, 18.838], [8.755, 9.45, 18.838], [7.831, 9.423, 22.533], [1.088, 0.395, 17.708], [7.884, 0.743, 19.056], [5.236, 2.761, 17.048], [2.581, 5.921, 22.533], [6.358, 9.421, 21.148], [2.58, 2.423, 22.542], [9.119, 4.173, 22.91], [10.252, 4.277, 19.265], [1.427, 0.671, 22.966], [9.663, 1.393, 13.864], [10.228, 5.92, 17.218], [2.073, 9.078, 18.276], [2.678, 3.857, 18.745], [9.118, 0.671, 22.912], [3.313, 7.108, 12.582], [2.045, 4.669, 13.644], [8.847, 5.952, 18.735], [6.676, 0.672, 22.962], [10.39, 0.555, 19.344], [3.869, 0.674, 22.91], [1.43, 4.175, 22.968], [10.496, 7.674, 21.435], [6.432, 4.377, 16.934], [1.069, 4.273, 17.476], [10.495, 4.171, 21.442], [7.61, 7.738, 18.913], [9.086, 5.924, 20.951], [9.123, 7.675, 22.904], [3.838, 5.919, 20.951], [2.58, 9.426, 22.532], [3.836, 2.426, 20.956], [5.243, 4.168, 21.442], [2.164, 6.17, 17.948], [6.36, 5.917, 21.151], [1.868, 6.586, 13.775], [4.78, 7.64, 19.228], [7.628, 6.119, 17.047], [7.652, 2.637, 10.874], [0.25, 9.417, 14.82], [9.078, 5.605, 15.221], [4.89, 2.136, 12.286], [1.444, 7.537, 15.464], [7.202, 4.31, 15.028], [4.455, 0.779, 15.861], [3.321, 3.734, 14.502], [4.096, 3.383, 11.256], [2.989, 0.948, 17.96], [8.565, 1.385, 16.398], [1.025, 0.822, 15.739], [5.621, 1.01, 11.078], [10.172, 2.056, 15.518], [7.672, 0.612, 9.64], [5.08, 5.904, 17.191], [6.887, 9.155, 13.974], [2.652, 3.817, 16.115]]}, "structure_after_r2SCAN": {"cell_angstrom": [10.5, 10.5, 28.0], "elements": "O O O O Si O Si O O O O O Si O O Si Si Si O Si Si O O O Si O Si O O Si O O O Si O O O O O Si Si O O Si O O O O O Si Si O O O O O O Si Si O Si O O O Si Si O O Si O O Si O Hf Hf O O O O O O O O O O O O Hf O O Hf Hf O O O Hf Hf O O Hf O Hf Hf O Hf Hf Hf Hf O O Hf O Hf O O O O O O O O O O Hf O O O O Hf Hf Hf Hf O O O O Hf O Hf O O Hf O O Na Na Na Ti O O Na Ti O O O O O Ti O O Ti O", "tags": "010011110010000101000110111100010010000011101100100010111111000110101101212112222211122112221222111211121121112222121111211121222112122222212111111111111111111111", "positions_angstrom": [[7.958, 3.794, 7.392], [6.4, 8.992, 9.799], [5.118, 6.359, 5.092], [9.864, 5.05, 5.841], [3.02, 9.478, 9.375], [1.036, 2.748, 9.619], [4.395, 4.189, 9.913], [10.442, 0.163, 9.5], [9.252, 0.925, 7.543], [0.346, 1.408, 5.41], [10.992, 3.555, 15.483], [6.62, 9.999, 7.406], [1.799, 3.466, 8.354], [5.679, 4.941, 7.181], [5.818, 0.955, 5.233], [10.064, 7.934, 11.941], [1.825, 1.175, 6.088], [6.872, 10.199, 10.958], [1.164, 7.209, 6.299], [4.845, 2.131, 5.784], [5.746, 4.946, 5.548], [5.985, 3.837, 9.44], [5.182, 4.598, 13.88], [1.703, 10.051, 6.094], [0.98, 1.183, 10.169], [6.342, 9.34, 12.315], [7.429, 6.608, 11.463], [7.512, 5.287, 12.426], [5.318, 7.782, 7.422], [0.31, 5.913, 6.873], [3.46, 8.271, 5.747], [4.146, 1.882, 13.718], [8.858, 8.914, 8.572], [5.643, 9.071, 8.355], [3.552, 8.297, 10.352], [2.117, 8.838, 8.172], [7.311, 4.863, 5.083], [4.976, 3.59, 5.032], [1.847, 2.175, 7.376], [2.095, 8.552, 6.574], [9.243, 7.441, 9.159], [10.536, 9.418, 12.405], [6.712, 2.889, 12.64], [9.296, 1.217, 5.914], [8.437, 7.712, 12.225], [3.329, 3.776, 8.775], [4.357, 10.012, 8.673], [9.771, 6.56, 7.898], [8.081, 6.551, 9.947], [6.4, 3.652, 7.865], [5.002, 7.804, 5.822], [8.697, 2.614, 5.338], [10.334, 7.686, 10.356], [8.28, 0.032, 5.364], [8.315, 0.193, 11.949], [8.993, 9.339, 14.636], [4.063, 5.738, 10.215], [8.993, 0.001, 8.818], [9.819, 0.426, 12.479], [0.362, 6.853, 12.815], [6.719, 10.214, 5.769], [3.318, 1.574, 5.51], [5.481, 2.404, 7.294], [0.335, 1.395, 11.625], [8.294, -0.233, 15.817], [8.514, 4.124, 5.896], [2.351, 0.284, 10.105], [6.064, 8.851, 5.144], [6.732, 4.283, 13.517], [6.91, 0.0, 14.976], [1.253, 4.799, 7.605], [4.295, 7.068, 11.127], [7.008, 2.108, 20.948], [1.438, 7.362, 17.311], [8.473, 2.106, 22.341], [10.796, 7.313, 19.072], [8.461, 3.613, 18.17], [1.755, 5.608, 20.952], [1.756, 9.113, 20.948], [1.758, 2.111, 20.958], [9.731, 9.121, 20.75], [4.52, 7.362, 22.707], [8.041, 9.199, 17.024], [0.791, 2.051, 17.443], [5.823, 3.92, 19.078], [7.326, 3.854, 22.77], [4.483, 9.122, 20.752], [9.572, 1.965, 18.671], [5.356, 8.863, 16.892], [4.518, 3.86, 22.718], [5.896, 7.356, 21.242], [8.478, 5.605, 22.34], [5.885, 6.968, 11.39], [2.081, 7.361, 22.76], [9.734, 2.109, 20.759], [5.89, 0.358, 21.24], [4.748, 2.146, 18.541], [5.643, 0.392, 19.167], [10.752, 9.083, 17.067], [11.14, 0.361, 21.243], [6.829, 7.624, 14.941], [6.798, 7.448, 17.099], [4.54, 9.29, 18.567], [7.331, 7.356, 22.766], [4.441, 5.424, 18.654], [9.357, 9.13, 18.675], [8.478, 9.11, 22.337], [1.659, 0.111, 17.482], [8.483, 0.408, 18.973], [5.787, 2.435, 16.863], [3.228, 5.608, 22.337], [7.005, 9.108, 20.952], [3.226, 2.11, 22.346], [9.765, 3.86, 22.714], [10.869, 3.985, 19.092], [2.074, 0.358, 22.769], [9.876, 1.242, 13.852], [10.769, 5.653, 17.05], [2.648, 8.809, 18.068], [3.274, 3.583, 18.592], [9.765, 0.358, 22.715], [3.557, 7.089, 12.55], [2.328, 4.498, 13.51], [9.414, 5.642, 18.574], [7.322, 0.358, 22.766], [11.009, 0.257, 19.142], [4.516, 0.361, 22.714], [2.077, 3.862, 22.772], [11.143, 7.361, 21.238], [6.942, 4.075, 16.878], [1.61, 4.023, 17.357], [11.142, 3.858, 21.246], [8.216, 7.416, 18.784], [9.732, 5.611, 20.754], [9.77, 7.362, 22.708], [4.485, 5.606, 20.754], [3.227, 9.113, 22.336], [4.483, 2.113, 20.76], [5.89, 3.855, 21.245], [2.719, 5.9, 17.801], [7.007, 5.604, 20.955], [2.108, 6.407, 13.611], [5.41, 7.345, 19.013], [8.149, 5.813, 16.919], [7.938, 2.57, 10.787], [0.681, 9.198, 14.673], [9.499, 5.31, 15.101], [5.126, 2.088, 12.194], [1.88, 7.318, 15.303], [7.544, 4.096, 14.891], [4.869, 0.561, 15.645], [3.656, 3.598, 14.338], [4.178, 3.313, 11.244], [3.559, 0.668, 17.753], [9.102, 1.079, 16.393], [1.532, 0.591, 15.512], [5.712, 0.878, 11.035], [10.657, 1.821, 15.426], [7.772, 0.564, 9.684], [5.6, 5.608, 17.004], [7.261, 8.968, 13.877], [3.18, 3.635, 15.999]]}, "run_times": ["melt and quench of 2 cells with the learned potential PET-MAD, 64 runs (162 atoms): 1,758 to 5,861 s each on 4 vCPUs (AMD EPYC, Intel Xeon).", "r²SCAN relaxation, 127 runs (162 atoms): 90 to 885 s each on 16 vCPUs (AMD EPYC, Intel Xeon).", "HSE06 single point, 4 runs (162 atoms): 445 to 780 s each on 16 vCPUs (AMD EPYC, Intel Xeon)."]}